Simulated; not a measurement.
{"formula": "Sr3Ge2B6O16", "space_group": "P-1", "property": "doping limits", "method": {"name": "r²SCAN supercells of the charged native defects, at one k-point, corrected for their size, and set against HSE06's band edges", "program": "VASP 6.6.1, with our DFT code for the band edges and the permittivity, and pydefect 0.10.1 for the correction", "known_error": "Where two crystals' limits differed by 0.75 eV or more, the one with the lower value had reached the higher measured carrier density in 26 of 26 p-type pairs, mostly against three oxides, and 36 of 47 n-type ones, and in wide gaps the limits can be too hopeful by 0.7 eV or more."}, "notes": ["A limit is the Fermi level at which the first of these native defects costs nothing, and says nothing of whether a dopant dissolves or is shallow.", "The remaining notes are on the crystal's structure and ground state.", "The gap in r²SCAN is typically 20 to 30% too narrow, by our tests."], "caution": "Some of these results are doubtful; see the notes after them.", "values": {"host_band_gap_eV": 6.61, "p_type_limit_above_valence_band_eV": null, "n_type_limit_below_conduction_band_eV": 2.3, "growth_for_these_limits": "the best for each doping", "are_only_lower_bounds": true}, "structure": {"cell": {"a": 5.005, "b": 7.343, "c": 8.483, "alpha": 76.49, "beta": 77.2, "gamma": 89.74}, "sites": [["Sr", "1a", 0, 0, 0], ["Sr", "2i", 0.0967, 0.593, 0.7575], ["Ge", "2i", 0.2991, 0.1856, 0.553], ["B", "2i", 0.2707, 0.7422, 0.3042], ["B", "2i", 0.46, 0.3117, 0.9606], ["B", "2i", 0.4611, 0.0903, 0.2409], ["O", "2i", 0.0293, 0.3074, 0.6406], ["O", "2i", 0.1869, 0.3216, 0.9883], ["O", "2i", 0.266, 0.1827, 0.3535], ["O", "2i", 0.2935, 0.9639, 0.6885], ["O", "2i", 0.3312, 0.9347, 0.2043], ["O", "2i", 0.3748, 0.6112, 0.1974], ["O", "2i", 0.3871, 0.704, 0.454], ["O", "2i", 0.409, 0.7719, 0.9147]], "relaxed_in": "r²SCAN", "starting_structure": "a measured one from the Crystallography Open Database"}, "ground_state": {"method": "r²SCAN", "program": "our DFT code", "energy_above_hull_meV_per_atom": 0, "magnetic_order": "none"}, "notes_on_the_results": {"notes": ["The limits are from vacancies of Sr, Ge, B and O; interstitial Sr, Ge, B and O; the antisites O on Sr, O on B, O on Ge, Sr on O, B on O, Ge on O, Ge on Sr, Ge on B and B on Ge. Of the sites of O, only three were calculated. Net charges are in brackets, with any spin. With its electrons paired, each is taken at its usual charges, or, if it has none, at growing charges of both signs, up to one that is too great for it, and beyond 4 only as far as its ions' full charges lead. Unpaired electrons are tried where one of those states has a level for them. A listed state needn't be the defect's stable one anywhere in the gap, and at a high charge may include carriers that the host traps beside it. The supercell has 108 atoms, and its images lie 10.2 Å apart. There, at one mean-value k-point, away from Γ, VASP relaxed 199 defect structures with PBEsol, and then, with r²SCAN, each defect's best at each charge that it held. A relaxation stops, often at its first step in the second functional, once it is predicted to gain under 4 meV more in the first or 8 meV in the second, and that gain is counted. One that runs out of steps may have up to 50 meV left. The size correction (after Kumagai and Oba) uses a static permittivity of 7.4 to 9.2 by axis.", "Aligned by the mean electrostatic potential, HSE06's valence-band top lies 0.87 eV below r²SCAN's, and its conduction-band bottom 0.36 eV above r²SCAN's, whose gap is 5.38 eV with the supercell's settings. The chemical potentials are bounded by the crystal's competing phases, calculated in our DFT code with r²SCAN at 0 K, and by O₂ at 1000 K and 1 bar, with free energies from CODATA and the NIST-JANAF tables. Any lower form of its own formula is ignored.", "p-type limit: not settled, since a calculation gave no energy for Ge on Sr (2+), which might pin first. The structures that did settle put it at 1.20 eV or more, counted from the valence-band top into the gap. With the Fermi level at that value, the O vacancy (2+) costs nothing. This is with chemical potentials, counted from the elements at 0 K, of −5.76 eV for Sr, −3.59 eV for Ge, −5.10 eV for B and −1.10 eV for O, in equilibrium with O₂ gas at 1000 K and 1 bar, solid SrB₄O₇ from the Materials Project and solid Sr₂B₂O₅ from the Materials Project.", "In that growth, with the Fermi level at the valence-band top, the formation energies, in the order in which the donors would pin it, are −2.41 eV for the O vacancy (2+), −1.15 eV for Ge on B (+), −2.55 eV for Sr on O (4+), −1.31 eV for interstitial B (3+), −0.29 eV for interstitial Sr (2+), −0.53 eV for B on O (5+), −0.10 eV for interstitial Ge (4+), 0.07 eV for Sr on O (3+, spin 1/2), 0.25 eV for Ge on O (4+), 1.28 eV for B on O (4+, spin 1/2), 1.54 eV for B on O (3+), 1.05 eV for interstitial B (2+, spin 1/2), 1.67 eV for interstitial Ge (3+, spin 1/2), 2.13 eV for Ge on O (3+, spin 1/2), 2.33 eV for interstitial Ge (2+), 1.48 eV for the O vacancy (+, spin 1/2), 3.80 eV for Sr on O (2+), 4.25 eV for Ge on O (2+), 4.67 eV for B on O (2+, spin 1/2), 4.89 eV for O on Ge (2+), 3.39 eV for interstitial Sr (+, spin 1/2), 3.92 eV for O on B (+), 5.67 eV for interstitial Ge (+, spin 1/2), 5.97 eV for O on Sr (+, spin 1/2), 6.14 eV for O on Ge (+, spin 1/2), 7.42 eV for Ge on O (+, spin 1/2), 8.26 eV for Sr on O (+, spin 1/2) and 8.41 eV for B on O (+). Around the O vacancy (2+), its 2 nearest B (at first 1.45 Å away) move about 0.45 Å outwards.", "n-type limit: 2.30 eV, counted from the conduction-band bottom into the gap. With the Fermi level there, B on Ge (−) costs nothing. This is in the growth that favours n-type doping most, with chemical potentials, counted from the elements at 0 K, of −4.38 eV for Sr, 0.00 eV for Ge, −2.61 eV for B and −2.74 eV for O, in equilibrium with elemental Ge, solid SrGeO₃ from the Materials Project and solid SrGe₄O₉ from the Materials Project.", "In that growth, with the Fermi level at the conduction-band bottom, the formation energies, in the order in which the acceptors would pin it, are −2.30 eV for B on Ge (−), −3.76 eV for the Sr vacancy (2−), −3.22 eV for interstitial O (2−), −4.64 eV for the B vacancy (3−), −4.46 eV for the Ge vacancy (4−), −2.90 eV for O on Sr (3−, spin 1/2), −0.69 eV for Ge on B (−), −1.55 eV for the Ge vacancy (3−, spin 1/2), −1.14 eV for O on Ge (4−), −0.85 eV for O on B (3−), −1.12 eV for O on B (5−), −0.47 eV for O on B (4−, spin 1/2), −0.31 eV for Ge on O (4−), 0.30 eV for O on Sr (4−), 0.49 eV for Ge on O (3−, spin 1/2), 0.35 eV for O on Sr (2−), 0.57 eV for O on Ge (3−, spin 1/2), 0.40 eV for interstitial O (−, spin 1/2), 1.77 eV for Ge on O (2−), 2.81 eV for B on O (3−), 2.31 eV for O on B (2−, spin 1/2), 1.24 eV for the Sr vacancy (−, spin 1/2), 3.40 eV for B on O (2−, spin 1/2), 5.05 eV for O on Ge (2−), 4.27 eV for Ge on O (−, spin 1/2), 4.97 eV for B on O (−), 5.61 eV for O on B (−) and 8.72 eV for O on Ge (−, spin 1/2). Where a defect costs more at a greater charge, by these energies it never takes that charge with the Fermi level in the gap. For a lower form of O on Sr (4−), a lower form of O on B (5−), O on Ge (6−), Sr on O (2−), Sr on O (4−) and a lower form of Ge on O (4−) there is only a rough estimate from PBEsol, by which each would pin the Fermi level later. B on Ge (−) has 4 O at 1.51 Å, where Ge had 4 O at 1.75 Å.", "HSE06 often falls short in a gap this wide. DD-RSH-CAM, a hybrid whose exact exchange follows the crystal's screening in r²SCAN, puts the band edges 9.0 eV apart, by our DFT code and without spin–orbit coupling. In oxides that is often 0.5 eV or more too wide. With its edges in place of HSE06's, the same defects would give an n-type limit of 3.04 eV. That can't be trusted across so large a difference, but the limits from HSE06 are probably too hopeful.", "O on Sr (2+), O on B (3+), O on B (2+), O on Ge (4+), O on Ge (3+), Ge on O (6+) and Ge on O (5+) are left out, since each doesn't hold that charge here, and takes electrons from the valence band or from distant atoms. The B vacancy (2−) and O on Sr (−) are left out, since each gave no energy, so a limit may in truth lie deeper in the gap. Whether a defect holds a charge was tested only in PBEsol or r²SCAN, so a state that is left out might be held with the Fermi level between r²SCAN's band edge and HSE06's. One of the runs for each of O on Sr (2+), O on Ge (4+), B on O (5+), Ge on O (6+), O on Sr (4−) and O on B (5−) gave no usable energy, so a cheaper form may have been missed."]}, "run_times": {"this_property": ["Our DFT code, r²SCAN single point (27 atoms, 36 k-points): 20 s on 4 vCPUs (Intel Xeon).", "Our DFT code, HSE06 single point with band energies (27 atoms, 24 k-points, bands at 1 k-point): 2.9 min on 16 vCPUs (Intel Xeon).", "Our DFT code, r²SCAN single point with band energies (27 atoms, 72 k-points, bands at 4 k-points): 16 s on 16 vCPUs (Intel Xeon).", "Our DFT code, r²SCAN DFPT Γ-point phonons, permittivity and Born charges with their ground state (27 atoms, 36 k-points, further k-points of its own for the field's response): 73 s on 16 vCPUs (AMD EPYC).", "pydefect, finite-size charge corrections, 239 runs: 2 to 4 s each on 4 vCPUs, summing to 9.2 min.", "Our DFT code, r²SCAN DFPT permittivity and Born charges with their ground state (27 atoms, 36 k-points, further k-points of its own for the field's response): 20 s on 16 vCPUs (AMD EPYC).", "Our DFT code, RPA@r²SCAN dielectric matrix at one q-point with its ground state (27 atoms, 2 k-points, 1,232 empty bands, 150 eV screening cutoff): 34 s on 16 vCPUs (Intel Xeon).", "Our DFT code, DD-RSH-CAM single point (27 atoms, 24 k-points): 83 s on 16 vCPUs (Intel Xeon).", "Our DFT code, DD-RSH-CAM's screened stand-in single point with band energies (27 atoms, 24 k-points, bands at 1 k-point): 1.8 min on 16 vCPUs (Intel Xeon).", "Its runs, timed or not, include those on the perfect crystal, and any on an element, but not those behind its hull of competing phases."]}}